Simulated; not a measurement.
{"formula": "Ta4C3N", "space_group": "Pm-3m", "property": "Bader charges", "method": {"name": "r²SCAN, with Bader's analysis of the density", "program": "our DFT code", "known_error": "In our tests on over 100 crystals, our DFT code's and VASP's mean charges of an element differed by 0.01 e in the median, and by about 0.3 e at most, in perchlorates, where our DFT code's match a calculation with all the electrons."}, "notes": ["A Bader charge is not an oxidation state: in a salt it's usually smaller, and in an alloy it also counts how the atoms share the space.", "Our own script averages the atoms' charges, and gives any maximum of the density on a bond between two like atoms of a non-metal or metalloid to those atoms.", "Electrons between the atoms, as in an electride, count as an atom's unless the density has a maximum there.", "The values leave out spin–orbit coupling."], "structure": {"cell": {"a": 4.445}, "sites": [["Ta", "1a", 0, 0, 0], ["Ta", "3c", 0, 0.5, 0.5], ["C", "3d", 0.5, 0, 0], ["N", "1b", 0.5, 0.5, 0.5]], "relaxed_in": "r²SCAN", "starting_structure": "an ordered model of a disordered alloy, made by putting other elements into a structure from the Materials Project or the Crystallography Open Database and relaxing it with the learned potential PET-OMat"}, "values": {"mean_charges_e": {"Ta": 2.0, "C": -2.04, "N": -1.88}, "mean_basin_volumes_Å3": {"Ta": 10.7, "C": 11.5, "N": 10.5}}, "ground_state": {"method": "r²SCAN", "program": "our DFT code", "energy_above_hull_meV_per_atom": 81, "magnetic_order": "none"}, "run_times": {"this_property": ["Our DFT code, r²SCAN single point with Bader charges (8 atoms, 11×11×11 k-mesh): 12 s on 4 vCPUs (AMD EPYC)."]}}